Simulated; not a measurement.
{"formula": "Pd4CuZn8", "space_group": "Pmm2", "property": "electric field gradients and quadrupole couplings", "method": {"name": "r²SCAN", "program": "dft", "known_error": "In our tests on 74 crystals, 83 quadrupole couplings of various elements lay typically 10% from the measured ones, and within 25% four times in five, though small ones can be far off."}, "caution": "Some of these results are doubtful; see the notes after them.", "values": {"sites": null}, "structure": {"cell": {"a": 2.78, "b": 4.277, "c": 15.582}, "sites": [["Pd", "1a", 0, 0, 0], ["Pd", "1b", 0, 0.5, 0.1817], ["Pd", "1c", 0.5, 0, 0.4301], ["Pd", "1d", 0.5, 0.5, 0.6417], ["Cu", "1a", 0, 0, 0.7264], ["Zn", "1a", 0, 0, 0.2851], ["Zn", "1a", 0, 0, 0.5762], ["Zn", "1b", 0, 0.5, 0.4865], ["Zn", "1b", 0, 0.5, 0.7944], ["Zn", "1c", 0.5, 0, 0.1396], ["Zn", "1c", 0.5, 0, 0.8621], ["Zn", "1d", 0.5, 0.5, 0.0223], ["Zn", "1d", 0.5, 0.5, 0.3306]], "relaxed_in": "r²SCAN", "starting_structure": "a calculated one from the Alexandria database"}, "ground_state": {"method": "r²SCAN", "program": "dft", "energy_above_hull_meV_per_atom": 88, "magnetic_order": "none"}, "notes_on_the_results": {"notes": ["The gradients are for atoms at rest. Vzz is the tensor's principal value of largest size, in 10²¹ V/m², and η its asymmetry. C_Q is the size of eQVzz/h, for ⁶³Cu, which has spin 3/2 and Q = −220 mb (Stone, IAEA, INDC(NDS)-0833, 2021). A site's number counts its element's sites in the structure's order. None is given as a value, since a gradient at Cu didn't settle.", "The gradient at Cu didn't settle, since its Vzz of about +0.33 changes by 0.09 on a coarser mesh of k-points.", "Vzz at other sites: Pd1 −10.5, Pd2 +3.17 (with η = 0.90, so of unsure sign), Pd3 −3.18, Pd4 −6.54, Zn1 +3.74, Zn2 +4.01, Zn3 −2.83, Zn4 −4.20, Zn5 −0.88, Zn6 +5.97, Zn7 −5.91 (with η = 0.85, so of unsure sign), Zn8 +4.20.", "At another element's site that isn't called unsure, a coarser mesh of k-points may change the gradient by up to a quarter, or by 0.04 × 10²¹ V/m² where it is small."]}, "run_times": {"this_property": ["r²SCAN single point with electric field gradients, 2 runs (13 atoms): 39 s (540 k-points) and 64 s (990 k-points) on 16 vCPUs (Intel Xeon)."]}}